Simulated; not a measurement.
{"formula": "Cs3NdNb2O8", "space_group": "P-3m1", "property": "effective masses", "method": {"name": "r²SCAN without spin–orbit coupling or phonons, as the bare bands' conductivity masses, averaged over each edge's carriers at 300 K", "program": "Our DFT code and BoltzTraP2 26.3.1"}, "notes": ["A carrier's mass is the harmonic mean over directions.", "The distance to the next band is the least at one k-point, among the states within 0.1 eV of the edge.", "Real 4f levels, which are left out, can lie within the gap, and then take the place of a band edge.", "The remaining notes are on the crystal's structure and ground state.", "Nd is calculated as trivalent, with its 4f electrons held in the core, so their moment and levels are left out. Its PAW file is pslibrary's, regenerated with an added f projector that was set by agreement with VASP.", "The gap in r²SCAN is usually too narrow, but the 4f levels that are left out, above all Pr's and Tb's, can really lie inside a wide gap, and make the real one narrower still."], "caution": "Some of these results are doubtful; see the notes after them.", "structure": {"cell": {"a": 6.416, "c": 8.372}, "sites": [["Cs", "1a", 0, 0, 0], ["Cs", "2d", "1/3", "2/3", 0.2926], ["Nd", "1b", 0, 0, 0.5], ["Nb", "2d", "1/3", "2/3", 0.7398], ["O", "2d", "1/3", "2/3", 0.9538], ["O", "6i", 0.1741, 0.8259, 0.6659]], "relaxed_in": "r²SCAN", "starting_structure": "a calculated one from the Alexandria database"}, "values": {"electron_mass_mₑ": 0.94, "electron_masses_by_direction_mₑ": {"in the ab plane": 0.74, "along c": 2.0}, "electron_density_of_states_mass_mₑ": 1.6, "effective_density_of_conduction_states_at_300_K_per_cm3": 4.9e+19, "conduction_bottom_at": "Γ", "distance_to_the_next_conduction_band_eV": 0.0, "hole_mass_mₑ": 5.8, "hole_masses_by_direction_mₑ": {"in the ab plane": 7.0, "along c": 4.3}, "hole_density_of_states_mass_mₑ": 12, "effective_density_of_valence_states_at_300_K_per_cm3": 1e+21, "valence_top_at": "M", "distance_to_the_next_valence_band_eV": 0.0}, "ground_state": {"method": "r²SCAN", "program": "our DFT code", "energy_above_hull_meV_per_atom": 12, "magnetic_order_without_4f_moments": "none"}, "notes_on_the_results": {"notes": ["Two bands meet at the conduction bottom, to within 5 meV."], "on_the_method": {"known_error": "We have no test on bands as narrow as its holes', whose masses depend strongly on the functional, and whose real carriers often hop as small polarons."}}, "run_times": {"this_property": ["Our DFT code, r²SCAN single point with band energies (14 atoms, 36 k-points, bands at 31 k-points): 24 s on 4 vCPUs (Intel Xeon).", "Our DFT code, r²SCAN single point with band energies, 4 runs (14 atoms, 36 k-points): from 10 s (bands at 81 k-points) to 24 s (bands at 320 k-points) on 16 vCPUs (Intel Xeon), summing to 69 s.", "BoltzTraP2, band interpolation and Boltzmann transport (14 atoms, 10 bands, 268 irreducible k-points): 5 s on 4 vCPUs (Intel Xeon).", "Together these used 20 vCPU-minutes."]}}